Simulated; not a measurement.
{"formula": "Ba(OH)Br", "space_group": "P6_3mc", "property": "refractive index and optical absorption", "method": {"name": "r²SCAN by independent particles, moved to HSE06's gap, without excitons, local fields, phonons or spin–orbit coupling", "program": "dft", "known_error": "In our tests on 54 crystals with direct gaps over 1.2 eV, it missed the refractive index measured below the gap by 3% on average, while Abbe numbers were about a quarter too high, and absorption near the edge was often only half the measured."}, "notes": ["The remaining notes are on the crystal's structure and ground state.", "The gap in r²SCAN is typically 20 to 30% too narrow, by our tests."], "caution": "Some of these results are doubtful; see the notes after them.", "values": {"refractive_index_at_long_wavelengths": 1.7, "electronic_permittivity": 2.89, "refractive_index_at_589_nm": 1.73, "refractive_index_at_589_nm_by_polarisation": {"across c": 1.72, "along c": 1.73}, "birefringence_at_long_wavelengths": 0.012, "birefringence_at_589_nm": 0.011, "abbe_number": 40, "onset_of_direct_absorption_at_1_per_μm_eV": 5.86, "onset_above_band_gap_eV": 0.02, "onset_of_direct_absorption_at_10_per_μm_eV": 6.62, "direct_absorption_at_589_nm_per_μm": 0, "efficiency_of_an_ideal_solar_cell_0.5_μm_thick_by_direct_absorption_percent": 0.0}, "structure": {"cell": {"a": 4.477, "c": 10.965}, "sites": [["Ba", "2b", "1/3", "2/3", 0], ["O", "2a", 0, 0, 0.0598], ["H", "2a", 0, 0, 0.148], ["Br", "2b", "1/3", "2/3", 0.3047]], "relaxed_in": "r²SCAN", "starting_structure": "a calculated one from the Open Quantum Materials Database"}, "ground_state": {"method": "r²SCAN", "program": "dft", "energy_above_hull_meV_per_atom": 18, "magnetic_order": "none"}, "notes_on_the_results": {"notes": ["Every transition is moved up by 0.69 eV, which makes the least direct gap 5.84 eV, as in HSE06. That is also its band gap.", "The transition across r²SCAN's least direct gap, at Γ, is allowed: its Kane energy 2|p|²/m is 5.32 eV, as a mean over polarisations (8.0 across c and 0.00 along c). That is summed over the 2 transitions within about 0.03 eV of the lowest.", "Some polarisation reaches 1 per μm at 5.84 eV, and at 6.46 eV all of them do, a spread of 0.62 eV. By axis, it is first reached at 5.84 eV across c and 6.46 eV along c.", "Up to 13 eV, the mean ε₂, smoothed by 0.1 eV, has peaks of 6.8 at 8.7 eV, 3.2 at 10.6 eV and 2.4 at 12.5 eV.", "Spin–orbit coupling, which is left out, narrows the least direct gap by 0.16 eV, and may move the onsets by as much.", "The onsets share the error of HSE06's gap. In our tests on crystals other than halides to which it gave 4 to 6 eV, HSE06 missed 14 measured band gaps by 0.4 eV on average, nearly always too narrow, and 28 edges of absorption by as much, either way.", "The remaining notes are on the crystal's structure and ground state.", "The crystal lies 18 meV per atom above another structure of this formula, one from the Materials Project in space group Pnma."]}, "run_times": {"this_property": ["HSE06 single point with band energies (8 atoms, 50 k-points, bands at 5 k-points): 18 s on 16 vCPUs (Intel Xeon).", "r²SCAN single point with independent-particle optics (8 atoms, 147 k-points, 70 bands, k·p interpolation between the k-points): 24 s on 4 vCPUs (Intel Xeon).", "r²SCAN single point with independent-particle optics (8 atoms, 147 k-points, 1 k-point for the optics, 31 empty bands): 11 s on 4 vCPUs (Intel Xeon).", "Together these used 7.1 vCPU-minutes."]}}